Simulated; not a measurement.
{"formula": "Ni5RhCu2", "space_group": "Immm", "property": "orbital make-up of the electronic states", "method": {"name": "r²SCAN, with Löwdin's projections of the states", "program": "our DFT code", "known_error": "In our tests on 61 crystals, our DFT code and VASP agreed within 0.05 eV on a centre and 1 point on a share nine times in ten, but another choice of orbitals often changes a share by 10 to 60% of itself, and typically moves a centre by 0.1 eV, or by 0.3 for an early metal's d and 0.7 for a metal's p."}, "notes": ["Our DFT code projects the states on free atoms' orbitals, made orthogonal by Löwdin's method, and our own script averages over energy, so counts and shares are approximate.", "A shell's centre is the mean energy of the middle 80% of its filled states, over all its element's atoms, and its marks are the means around their 10% and 90% points. Its count includes its share of the bonds, so a formally empty shell has one too.", "Energies are from the Fermi level, and states are counted down to −12 eV. A shell may have gaps between its marks, so its centre is a mean and needn't be a level. Weight in a distant band can pull a mark far out, and the centre too.", "Densities of states are of both spins, and are converged to about 5%, except beside narrow peaks and in dips. Those at the Fermi level are averaged over about 0.1 eV, so beside a steep edge they take in its tail.", "The rest of the states lies in shells that aren't named, such as most elements' outer s, or in no orbital, as between the atoms. Most metals' empty p shells aren't projected on, so their neighbours' counts and shares take in part of that weight.", "The remaining notes are on the crystal's structure and ground state.", "r²SCAN can give a metal moments that are too large, or that the real one lacks, and can choose the wrong order."], "values": {"filled_shells": {"Ni 3d": {"electrons_per_atom": 8.8, "centre_eV": -1.98, "lower_mark_eV": -4.1, "upper_mark_eV": -0.5}, "Rh 4d": {"electrons_per_atom": 8.4, "centre_eV": -3.11, "lower_mark_eV": -5.2, "upper_mark_eV": -0.6}, "Cu 3d": {"electrons_per_atom": 9.7, "centre_eV": -2.91, "lower_mark_eV": -4.4, "upper_mark_eV": -1.2}}, "states_at_the_fermi_level_per_eV_per_atom": 0.96, "mean_states_per_eV_per_atom_in_ranges_from_the_fermi_level": {"−1.5 to 0 eV": 1.92, "−0.3 to 0 eV": 1.16, "0 to 0.3 eV": 0.86, "0 to 1.5 eV": 0.56}, "shares_at_the_fermi_level_percent": {"Ni 3d": 68, "Rh 4d": 14, "Cu 3d": 8, "the rest": 10}, "states_at_the_fermi_level_per_eV_per_atom_of_its_element": {"Ni 3d": 1.04, "Rh 4d": 1.09, "Cu 3d": 0.3}}, "structure": {"cell": {"a": 5.015, "b": 5.044, "c": 7.109}, "sites": [["Ni", "2a", 0, 0, 0], ["Ni", "8k", 0.25, 0.25, 0.25], ["Rh", "2b", 0, 0.5, 0.5], ["Cu", "2c", 0.5, 0.5, 0], ["Cu", "2d", 0.5, 0, 0.5]], "relaxed_in": "r²SCAN", "starting_structure": "a calculated one from the Alexandria database"}, "ground_state": {"method": "r²SCAN", "program": "our DFT code", "energy_above_hull_meV_per_atom": 49, "magnetic_order": "ferromagnetic"}, "notes_on_the_results": {"notes": ["Within 1.5 eV of the Fermi level the density of states, per eV and atom and averaged over about 0.1 eV, is highest (2.88) at −0.95 eV. Within 1.5 eV of the Fermi level it is lowest (0.29) at the upper end of that range."]}, "run_times": {"this_property": ["Our DFT code, r²SCAN single point with density of states (8 atoms, 9×9×9 k-mesh, 16×16×16 k-mesh for the density of states, spin-polarised): 66 s on 16 vCPUs (AMD EPYC)."]}}